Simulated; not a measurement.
{"formula": "PdSe2", "space_group": "P2_1/c", "property": "point defect", "of": {"defect": "Br on Se's site"}, "method": {"name": "HSE06 supercell at one k-point, with the atoms held where r²SCAN+rVV10 left them after a search in PBEsol, and corrected for its size", "program": "VASP 6.6.1, with our DFT code for the band gap and the permittivities, and pydefect 0.10.1 for the correction"}, "notes": ["Charges from +1 to −1 were calculated, in a supercell of 48 atoms whose images lie 10.1 Å apart. There, at one mean-value k-point, away from Γ, VASP relaxed eleven defect structures with PBEsol, and then, with r²SCAN+rVV10, the best at each charge that the defect held. A relaxation stops, often at its first step in the second functional, once it is predicted to gain under 4 meV more in the first or 8 meV in the second, and that gain is counted. One that runs out of steps may have up to 50 meV left. The size correction (after Kumagai and Oba) uses a static permittivity of 9.0 to 18.1 by axis.", "Only the nearest neighbours are listed, so longer bonds may be left out."], "caution": "Some of these results are doubtful; see the notes after them.", "structure": {"cell": {"a": 4.176, "b": 5.723, "c": 5.88, "beta": 110.62}, "sites": [["Pd", "2a", 0, 0, 0], ["Se", "4e", 0.191, 0.1098, 0.6658]], "relaxed_in": "r²SCAN+rVV10", "starting_structure": "a calculated one from the Alexandria database"}, "values": {"host_band_gap_eV": 1.04, "stable_charges": [0, -1], "further_charges_may_be_stable": true, "transition_levels": [{"charges": "0/-1", "above_valence_band_eV": 0.75, "below_conduction_band_eV": 0.29}]}, "ground_state": {"method": "r²SCAN+rVV10", "program": "our DFT code", "energy_above_hull_meV_per_atom": 10, "magnetic_order": "none"}, "notes_on_the_results": {"notes": ["VASP then ran HSE06 on three of the defect's structures and on the perfect cell, with the atoms held. Those are the states that were stable in r²SCAN or might become so, and the hybrid hasn't tested any other charge. The valence-band top is the perfect cell's highest level, moved by r²SCAN's step from its k-point to the true top, and the gap of 1.0 eV is HSE06's by our DFT code.", "A charge of +1 isn't counted, since its last carriers may belong to the host, and stay near the defect only in so small a cell. But it may be a real state of the defect.", "As the Fermi level rises through the gap, the defect's charge seems to go from +1 to 0, then −1. (+1/0) isn't settled, and came out 0.10 eV above the valence-band top and 0.94 eV below the conduction-band bottom. (0/−1) lies 0.75 eV above the valence-band top and 0.29 eV below the conduction-band bottom.", "Counting from the valence-band top, the study from r²SCAN+rVV10's energies, in the same gap, has (0/−1) at 0.75 eV.", "At a charge of +1, it has 2 Pd at 2.51 to 2.56 Å and 1 Se at 2.79 Å, where Se had 1 Se at 2.40 Å and 2 Pd at 2.45 Å. At a charge of 0, with one unpaired electron and 54% of the atoms' spin on one Se, it has 2 Pd at 2.51 to 2.55 Å and 1 Se at 3.03 Å, where Se had 1 Se at 2.40 Å and 2 Pd at 2.45 Å, and lies 0.3 Å off the site. At a charge of −1, it has 2 Pd at 2.51 to 2.54 Å, where Se had 1 Se at 2.40 Å and 2 Pd at 2.45 Å (of which 1 Se is now 3.24 Å away), and lies 0.4 Å off the site.", "The remaining notes are on the crystal's structure and ground state.", "The crystal lies 10 meV per atom above another structure of this formula, one built by analogy with a form of PtSe₂, in space group P-3m1.", "In r²SCAN+rVV10, a gap as narrow as this crystal's is often half the real one, or less."], "on_the_method": {"known_error": "Twenty donors' levels were 0.13 eV from measured ones on average, but the eight deeper than 0.1 eV were 0.3 off and the worst 1.2."}}, "run_times": {"this_property": ["Our DFT code, r²SCAN single point, 2 runs (6 atoms): 7 s (72 k-points) and 16 s (320 k-points) on 4 vCPUs (AMD EPYC).", "Our DFT code, r²SCAN single point with band energies (6 atoms, 162 k-points, bands at 277 k-points): 10 s on 16 vCPUs (AMD EPYC).", "Our DFT code, r²SCAN single point with band energies, 2 runs (6 atoms, 162 k-points): 10 s (bands at 15 k-points) and 12 s (bands at 44 k-points) on 4 vCPUs (AMD EPYC).", "Our DFT code, HSE06 single point with band energies (6 atoms, 126 k-points, bands at 8 k-points): 2.4 min on 16 vCPUs (Intel Xeon).", "Our DFT code, r²SCAN single point with band energies (6 atoms, 160 k-points, bands at 4 k-points): 16 s on 4 vCPUs (Intel Xeon).", "Our DFT code, r²SCAN DFPT Γ-point phonons, permittivity and Born charges with their ground state (6 atoms, 320 k-points, further k-points of its own for the field's response): 1.8 min on 16 vCPUs (Intel Xeon).", "pydefect, finite-size charge corrections, 12 runs: 2 to 3 s each on 4 vCPUs, summing to 25 s.", "Its runs, timed or not, include those on the perfect crystal, and the semilocal search for the defect's structures."]}}